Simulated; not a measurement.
{"formula": "InAsSe3", "space_group": "Cmc2_1", "property": "point defect", "of": {"defect": "Fe on As's site"}, "method": {"name": "r²SCAN+rVV10 supercell at one k-point, searched from several starting structures in PBEsol, corrected for its size, and set against HSE06's band edges", "program": "VASP 6.6.1, with our DFT code for the band edges and the permittivity, and pydefect 0.10.1 for the correction", "known_error": "Twenty-nine levels of Ti to Cu, nearly all in tetrahedral semiconductors, were 0.2 eV from measured ones on average, but both in gaps of over 3.5 eV were 0.8 too high; formation energies were 0.5 eV off for Schottky and Frenkel pairs, nearly all in halides, and a like calculation of neutral oxygen vacancies was 0.8 eV off."}, "notes": ["Charges from +3 to −3 were calculated, in a supercell of 50 atoms whose images lie 10.1 Å apart. There, at one mean-value k-point, away from Γ, VASP relaxed 36 defect structures with PBEsol, and then, with r²SCAN+rVV10, the best at each charge that the defect held. A relaxation stops, often at its first step in the second functional, once it is predicted to gain under 4 meV more in the first or 8 meV in the second, and that gain is counted. One that runs out of steps may have up to 50 meV left. The size correction (after Kumagai and Oba) uses a static permittivity of 11 to 65 by axis.", "Where Fe has a partly filled d or f shell, its levels are less sure, since r²SCAN misplaces such a shell.", "Only the nearest neighbours are listed, so longer bonds may be left out."], "caution": "Some of these results are doubtful; see the notes after them.", "structure": {"cell": {"a": 3.855, "b": 19.414, "c": 6.598}, "sites": [["In", "4a", 0, 0.162, 0], ["As", "4a", 0, 0.3522, 0.0001], ["Se", "4a", 0, 0.0791, 0.3424], ["Se", "4a", 0, 0.2502, 0.6535], ["Se", "4a", 0, 0.4164, 0.3236]], "relaxed_in": "r²SCAN+rVV10", "starting_structure": "a calculated one from the Alexandria database"}, "values": {"host_band_gap_eV": 1.22, "stable_charges": [0, -1], "transition_levels": [{"charges": "0/-1", "above_valence_band_eV": 0.5, "below_conduction_band_eV": 0.72}], "formation_energy_with_fermi_level_at_valence_band_top_eV": {"+2": 0.8, "+1": 0.64, "0": 0.62, "-1": 1.12, "-2": 2.57}, "formation_energy_with_fermi_level_in_mid_gap_eV": 0.51, "growth_for_these_energies": {"favours_the_defect": "most", "chemical_potentials_from_elements_at_0_K_eV": {"Fe": -0.67, "As": -0.08}, "in_equilibrium_with": ["solid As₂Se₃ from the Materials Project", "solid Fe₄Se₅ from our own calculations", "solid FeSe₂ from the Materials Project"]}, "unpaired_electrons": {"0": 5, "-1": 4}, "capture_of_a_carrier": {"charge_before": 0, "captures": "electron", "zero_phonon_line_eV": 0.72, "relaxation_energy_eV": 0.2, "mean_phonon_energy_meV": 21, "huang_rhys_factor": 9.7, "classical_barrier_to_nonradiative_capture_eV": 0.33, "emission_peak_if_radiative_eV": 0.52, "emission_width_at_300_K_eV": 0.25}}, "ground_state": {"method": "r²SCAN+rVV10", "program": "our DFT code", "energy_above_hull_meV_per_atom": 4, "magnetic_order": "none"}, "notes_on_the_results": {"notes": ["Aligned by the mean electrostatic potential, HSE06's valence-band top lies 0.13 eV below r²SCAN+rVV10's, and its conduction-band bottom 0.14 eV above r²SCAN+rVV10's, whose gap is 0.95 eV with the supercell's settings. Unless it is said below, a deep level stays put while those edges move, so its depth changes by that edge's shift.", "No positive state was found to be stable in the gap (though the crossing (+1/0) lies only 0.02 eV inside the valence band).", "At a charge of −1, with four unpaired electrons and 92% of the atoms' spin on one Fe, it has 6 Se at 2.53 to 2.91 Å, where As had 5 Se at 2.47 to 2.95 Å. At a charge of 0, with five unpaired electrons and 84% of the atoms' spin on one Fe, it has 6 Se at 2.44 to 2.88 Å, where As had 5 Se at 2.47 to 2.95 Å.", "These energies put the crystal 4 meV per atom above its competing phases of other formulas, which is within the functional's error, so it is taken as level with them, which narrows the chemical potentials' range or fixes them.", "At a charge of 0 the defect can capture an electron from the conduction-band bottom, which frees 0.72 eV. The atoms then move, by 2.1 amu^½ Å in mass-weighted distance, and give 0.20 eV to phonons, so the emission peaks at 0.52 eV. Of that relaxation, 0.10 eV is the correction for the cell's size, mostly for the ions' polarisation beyond it. The motion and its forces are only those within the cell. By the forces that set off that motion, the phonons' mean energy is 21 meV, and so the Huang–Rhys factor is 9.7. That makes the band 0.15 eV wide at half its height in the cold, and 0.25 eV at 300 K. The two states' parabolas cross 0.33 eV up, which is the classical barrier to capture without light. Any error in HSE06's gap passes into these energies. Stiff modes rule the phonons' mean energy, so the Huang–Rhys factor is a lower bound. This isn't the light of a transition within Fe's own d or f shells, which wasn't calculated. In our tests in GaN, this method's emission peaks were 0.15 to 0.9 eV too low.", "With the Fermi level at the valence-band top, the formation energy is 4.98 eV at a charge of −3. By these runs that charge is never stable, and in a larger cell the defect may not keep it.", "With the Fermi level less than 0.10 eV below the conduction-band bottom its energy is below zero, so it would form until it had pushed the Fermi level back.", "The remaining notes are on the crystal's structure and ground state.", "The crystal's relaxation moved far from the starting structure.", "At its size, the gap in r²SCAN+rVV10 is typically 20 to 40% too narrow, by our tests, and can be under half the real one."]}, "run_times": {"this_property": ["Our DFT code, r²SCAN single point, 2 runs (10 atoms): 11 s (36 k-points) and 25 s (144 k-points) on 4 vCPUs (AMD EPYC).", "Our DFT code, r²SCAN single point with band energies, 3 runs (10 atoms, 36 k-points): from 12 s (bands at 35 k-points) to 18 s (bands at 66 k-points) on 4 vCPUs (AMD EPYC), summing to 42 s.", "Our DFT code, HSE06 single point with band energies (10 atoms, 80 k-points, bands at 6 k-points): 5.1 min on 16 vCPUs (Intel Xeon).", "Our DFT code, r²SCAN single point with band energies (10 atoms, 135 k-points, bands at 4 k-points): 14 s on 4 vCPUs (Intel Xeon).", "Our DFT code, r²SCAN DFPT Γ-point phonons, permittivity and Born charges with their ground state (10 atoms, 135 k-points, 600-point k-mesh for the density and further k-points of its own for the field's response): 2.2 min on 16 vCPUs (Intel Xeon).", "pydefect, finite-size charge corrections, 43 runs: 2 to 4 s each on 4 vCPUs (AMD EPYC), summing to 1.8 min.", "Its runs, timed or not, include those on the perfect crystal, and any on an element, but not those behind its hull of competing phases."]}}